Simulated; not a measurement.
{"formula": "Ba3Sr2Si2N6", "space_group": "C2/c", "property": "spin–orbit splittings at the band edges", "method": {"name": "r²SCAN with spin–orbit coupling", "program": "dft", "known_error": "In our tests on 11 semiconductors with no atom heavier than tellurium, r²SCAN's split-off energies were typically 5% under the measured ones (in Carrier and Wei, arXiv:cond-mat/0403409), while its gaps are usually too narrow, and its spin splittings have had only one test against measurement (Sakano et al., arXiv:1205.3005)."}, "notes": ["The bands, and so the gap, were made self-consistent with spin–orbit coupling, with no atom moved.", "The crystal has an inversion, which with time reversal keeps every level twofold, so no band's spins are split.", "Coordinates of k are in the reciprocal axes of the conventional cell.", "The remaining notes are on the crystal's structure and ground state.", "The gap in r²SCAN is typically 20 to 30% too narrow, by our tests."], "values": {"r²SCAN_gap_without_the_coupling_eV": 1.64, "r²SCAN_gap_with_the_coupling_eV": 1.64, "valence_top_at": "near k = (1, 0.06, 0)", "conduction_bottom_at": "Γ", "valence_spin_splitting_meV": 0, "valence_spin_splitting_coefficient_α_eV_Å": 0, "conduction_spin_splitting_meV": 0, "conduction_spin_splitting_coefficient_α_eV_Å": 0}, "structure": {"cell": {"a": 10.289, "b": 6.895, "c": 13.564, "beta": 100.5}, "sites": [["Ba", "4e", 0, 0.1032, 0.25], ["Ba", "8f", 0.0576, 0.2336, 0.9918], ["Sr", "8f", 0.1548, 0.4377, 0.7128], ["Si", "8f", 0.2235, 0.3561, 0.4241], ["N", "8f", 0.0683, 0.4482, 0.3744], ["N", "8f", 0.1601, 0.0841, 0.6509], ["N", "8f", 0.2168, 0.0943, 0.4447]], "relaxed_in": "r²SCAN", "starting_structure": "a guess, made by putting other elements into another crystal's structure, and relaxing or resizing it with learned potentials"}, "ground_state": {"method": "r²SCAN", "program": "dft", "energy_above_hull_meV_per_atom": 0, "magnetic_order": "none"}, "notes_on_the_results": {"notes": ["Without the coupling, neither edge is a threefold level that lies clear of the other bands, so no split-off energy is given."]}, "run_times": {"this_property": ["r²SCAN+SOC single point with band energies (26 atoms, 24 k-points, with a search for the band edges over many further k-points): 33 s on 16 vCPUs (AMD EPYC)."]}}